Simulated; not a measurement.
{"formula": "K3Li3MgBr8", "space_group": "R-3m", "property": "relaxed structure and formation energy", "method": {"name": "r²SCAN+rVV10", "program": "dft"}, "notes": ["A learned potential took the relaxation's first steps, and DFT finished it. No distortion of lower symmetry was looked for, except any that an order of spins or orbitals brings, so the crystal may be unstable against one.", "The hull is built from a list of measured and predicted phases of these elements, in the same method. Most of those were relaxed by a learned potential and then loosely by DFT, which in a few left the potential's cell as it was.", "A label such as Br1 counts that element's sites, in the structure's order.", "The formation energy is relative to bcc K, bcc Li, hcp Mg and solid Br₂.", "Our list of phases has no other structure of this formula, so none was compared.", "The gap of a halide in r²SCAN+rVV10 is typically 25 to 35% too narrow, by our tests."], "values": {"formation_energy_eV_per_atom": -1.796, "energy_above_hull_meV_per_atom": 39, "cohesive_energy_eV_per_atom": 3.22, "band_gap_eV": 4.87, "gap_is_direct": true, "least_direct_gap_eV": 4.87, "density_g_per_cm3": 3.19, "volume_Å3_per_atom": 27.81, "magnetic_order": "none", "dimensions_of_bonding": 3, "is_polar": false, "nearest_neighbours_Å": {"Mg–Br": 2.71, "Li–Br": 2.77, "K–Br": 3.2}, "neighbours": {"K": "6 Br at 3.20 Å [KBr₆ octahedron, angles 76 to 104°]", "Li": "6 Br (2 at 2.77 and 4 at 2.78 Å) [LiBr₆ octahedron, angles 84 to 96°]", "Mg": "6 Br at 2.71 Å [MgBr₆ octahedron, angles 87 to 93°]", "Br1": "3 Li at 2.77 Å and 3 K at 3.20 Å", "Br2": "1 Mg at 2.71 Å, 2 Li at 2.78 Å and 2 K at 3.20 Å"}, "lowest_mixture_of_other_formulas": [{"formula": "LiBr", "space_group": "Fm-3m", "share_of_atoms": 0.4, "formation_energy_eV_per_atom": -1.736, "structure_is_from": "the Materials Project"}, {"formula": "KMgBr3", "space_group": "Pnma", "share_of_atoms": 0.333, "formation_energy_eV_per_atom": -1.839, "structure_is_from": "Alexandria"}, {"formula": "KBr", "space_group": "Fm-3m", "share_of_atoms": 0.267, "formation_energy_eV_per_atom": -1.979, "structure_is_from": "the Materials Project"}], "energy_above_that_mixture_meV_per_atom": 39}, "structure": {"cell": {"a": 8.071, "c": 22.181}, "sites": [["K", "9d", 0.5, 0, 0.5], ["Li", "9e", 0.5, 0, 0], ["Mg", "3a", 0, 0, 0], ["Br", "6c", 0, 0, 0.2656], ["Br", "18h", 0.1625, 0.8375, 0.0665]], "relaxed_in": "r²SCAN+rVV10", "before_relaxation": {"source": "a calculated one from the Alexandria database", "space_group": "R-3m", "cell": {"a": 8.22, "c": 22.61}, "sites": [["K", "9d", 0.5, 0, 0.5], ["Li", "9e", 0.5, 0, 0], ["Mg", "3a", 0, 0, 0], ["Br", "6c", 0, 0, 0.2657], ["Br", "18h", 0.161, 0.839, 0.0659]]}}, "notes_on_the_results": {"notes": ["Through its 6 Br, Li shares edges with 4 Li and 2 Mg. Through its 6 Br, Mg shares edges with 6 Li. That count leaves out K.", "No moments survive from a start with parallel spins.", "The band gap is direct, at Γ."], "on_the_method": {"known_error": "On compounds with a large volume per atom in our tests, it missed measured formation enthalpies by 0.06 eV per atom and volumes by 1.7% on average. Its competing phases and elements may have used any of our builds. Put on one zero, their energies agreed within 0.13 meV per atom in nine of ten, but about one magnetic run in fifty ended in another state."}}, "run_times": {"relaxation_and_ground_state": ["The learned potential PET-MAD, first guess at the structure, which DFT may not use (15 atoms): 9 s on 4 vCPUs (AMD EPYC).", "r²SCAN+rVV10 single point, 2 runs (15 atoms): 16 s (25 k-points, spin-polarised) and 19 s (100 k-points) on 4 vCPUs (Intel Xeon).", "r²SCAN+rVV10 relaxation (15 atoms, 25 k-points, 4 steps): 11 s on 16 vCPUs (Intel Xeon).", "r²SCAN+rVV10 single point with band energies (15 atoms, 25 k-points, bands at 35 k-points): 6 s on 16 vCPUs (Intel Xeon).", "r²SCAN+rVV10 single point with band energies (15 atoms, 25 k-points, bands at 3 k-points): 12 s on 4 vCPUs (Intel Xeon).", "Together these used 8.3 vCPU-minutes."]}}